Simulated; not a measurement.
{"formula": "MgMn2Ge4O12", "space_group": "C2", "property": "band gap and magnetic moments under pressure", "method": {"name": "r²SCAN+U (U = 1.7 eV on Mn), from cells of slightly less and more volume with the shape and atoms relaxed, at 0 K", "program": "dft", "known_error": "In our tests of r²SCAN on nine mostly stiff crystals without moments, the gap's dE/d ln V was on average 1.0 eV from the measured one and its dE/dP 7 meV per GPa, though a soft crystal's error per GPa can be many times that, and those tests say nothing of a magnet's slopes."}, "notes": ["The remaining notes are on the crystal's structure and ground state.", "In our tests on oxides, the gap in r²SCAN with a U missed measured ones by 0.5 eV on average, and was about as often too wide as too narrow.", "r²SCAN+U can choose the wrong magnetic order, or give one to a crystal that really has none."], "caution": "The crystal's structure or ground state is in some doubt; see the notes after the results.", "values": {"gap_slope_with_pressure_meV_per_GPa": 15.6, "gap_slope_with_log_volume_eV": -1.78, "least_direct_gap_slope_with_log_volume_eV": -1.58, "log_moment_slope_with_log_volume": 0.15, "hydrostatic_bulk_modulus_GPa": 114}, "structure": {"cell": {"a": 9.841, "b": 8.628, "c": 5.644, "beta": 108.42}, "sites": [["Mg", "2a", 0, -0.0014, 0], ["Mn", "2a", 0, 0.3647, 0], ["Mn", "2b", 0, 0.1934, 0.5], ["Ge", "4c", 0.1993, 0.6846, 0.9763], ["Ge", "4c", 0.2041, 0.8681, 0.4884], ["O", "4c", 0.1106, 0.3543, 0.4105], ["O", "4c", 0.112, 0.185, 0.9217], ["O", "4c", 0.121, 0.0473, 0.4079], ["O", "4c", 0.1259, 0.7736, 0.6866], ["O", "4c", 0.1332, 0.8041, 0.1703], ["O", "4c", 0.1492, 0.4954, 0.9884]], "relaxed_in": "r²SCAN+U (U = 1.7 eV on Mn)", "starting_structure": "a calculated one from the Materials Project"}, "ground_state": {"method": "r²SCAN+U", "program": "dft", "energy_above_hull_meV_per_atom": 65, "band_gap_eV": 1.16, "magnetic_order": "ferromagnetic", "kind_of_order_is_decided_in_this_method": false}, "notes_on_the_results": {"notes": ["With 2% less and more volume (steps of 0.02 in ln V), and the shape and atoms relaxed, in the same magnetic order, the pressure changes by +2.34 and −2.24 GPa, which is a bulk modulus of 114 GPa. Each 1% of volume changes a by 0.29%, b by 0.41% and c by 0.32%, and the angles too.", "The r²SCAN+U gap changes by +33 meV when squeezed and by −38 meV when stretched, so dE/d ln V is −1.78 eV and dE/dP is 15.6 meV per GPa.", "The least direct gap changes by +29 meV when squeezed and by −35 meV when stretched, so its dE/d ln V is −1.58 eV and its dE/dP is 13.8 meV per GPa.", "The integral of the spin density's size, which is 0.44 μB per atom, changes by −0.28% when squeezed and by +0.32% when stretched, so d ln m/d ln V is 0.15. The net moment doesn't change.", "The remaining notes are on the crystal's structure and ground state.", "The magnetic order is undecided, since the lowest states are too close to rank with confidence.", "The gap depends on the order: in r²SCAN+U and on the same k-points, another state, with opposed spins and no net moment, has a gap that is 0.07 eV wider."]}, "run_times": {"this_property": ["r²SCAN+U relaxation in a fixed cell, 9 runs (19 atoms, 175 k-points, spin-polarised): from 43 s (2 steps) to 88 s (6 steps) on 16 vCPUs (AMD EPYC), summing to 9.7 min.", "r²SCAN+U single point with band energies, 3 runs (19 atoms, 175 k-points, bands at 61 k-points, spin-polarised): 35 to 38 s each on 16 vCPUs (AMD EPYC), summing to 1.8 min.", "Together these used 3.1 vCPU-hours."]}}